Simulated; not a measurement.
{"formula": "AgCu2NbSe4", "space_group": "P-42m", "property": "doping limits", "method": {"name": "r²SCAN+rVV10 supercells of the charged native defects, at one k-point, corrected for their size, and set against HSE06's band edges", "program": "VASP 6.6.1, with our DFT code for the band edges and the permittivity, and pydefect 0.10.1 for the correction", "known_error": "Where two crystals' limits differed by 0.75 eV or more, the one with the lower value had reached the higher measured carrier density in 26 of 26 p-type pairs, mostly against three oxides, and 36 of 47 n-type ones, and in wide gaps the limits can be too hopeful by 0.7 eV or more."}, "notes": ["The limits are from vacancies of Ag, Cu, Nb and Se; interstitial Ag, Cu, Nb and Se; the antisites Se on Ag, Se on Cu, Se on Nb, Ag on Se, Cu on Se, Nb on Se, Nb on Ag, Nb on Cu, Ag on Nb and Cu on Nb. Net charges are in brackets, with any spin. With its electrons paired, each is taken at its usual charges, or, if it has none, at growing charges of both signs, up to one that is too great for it, and beyond 4 only as far as its ions' full charges lead. Unpaired electrons are tried where one of those states has a level for them. A listed state needn't be the defect's stable one anywhere in the gap, and at a high charge may include carriers that the host traps beside it. The supercell has 48 atoms, and its images lie 10.0 Å apart. There, at one mean-value k-point, away from Γ, VASP relaxed 105 defect structures with PBEsol, and then, with r²SCAN+rVV10, each defect's best at each charge that it held. A relaxation stops, often at its first step in the second functional, once it is predicted to gain under 4 meV more in the first or 8 meV in the second, and that gain is counted. One that runs out of steps may have up to 50 meV left. The size correction (after Kumagai and Oba) uses a static permittivity of 6.4 to 7.2 by axis.", "A limit is the Fermi level at which the first of these native defects costs nothing, and says nothing of whether a dopant dissolves or is shallow.", "The remaining notes are on the crystal's structure and ground state.", "r²SCAN+rVV10 puts Cu's and Ag's filled d levels too high, so such a compound's gap is typically 0.6 to 1.1 eV too narrow, and can close."], "structure": {"cell": {"a": 5.649, "c": 6.034}, "sites": [["Ag", "1a", 0, 0, 0], ["Cu", "2f", 0.5, 0, 0.5], ["Nb", "1c", 0, 0, 0.5], ["Se", "4n", 0.2566, 0.2566, 0.274]], "relaxed_in": "r²SCAN+rVV10", "starting_structure": "a calculated one, made by putting other elements into a structure from the Materials Project or the Crystallography Open Database and relaxing it with the learned potential PET-OMat"}, "values": {"host_band_gap_eV": 2.02, "p_type_limit_above_valence_band_eV": 0.02, "n_type_limit_below_conduction_band_eV": 0.64, "growth_for_these_limits": "the best for each doping", "are_only_lower_bounds": true}, "ground_state": {"method": "r²SCAN+rVV10", "program": "our DFT code", "energy_above_hull_meV_per_atom": 0, "magnetic_order": "none"}, "notes_on_the_results": {"notes": ["Aligned by the mean electrostatic potential, HSE06's valence-band top lies 0.42 eV below r²SCAN+rVV10's, and its conduction-band bottom 0.21 eV above r²SCAN+rVV10's, whose gap is 1.40 eV with the supercell's settings. The chemical potentials are bounded by the crystal's competing phases, calculated in our DFT code with r²SCAN+rVV10 at 0 K. Any lower form of its own formula is ignored.", "p-type limit: 0.02 eV, counted from the valence-band top into the gap. With the Fermi level there, interstitial Ag (+) costs nothing. By HSE06's edges that is too near the edge to tell whether p-type doping is hindered. This is in the growth that favours p-type doping most, with chemical potentials, counted from the elements at 0 K, of −0.14 eV for Ag, −0.44 eV for Cu, −2.90 eV for Nb and −0.10 eV for Se, in equilibrium with solid Ag₂Se from the Materials Project, solid NbSe₃ from the Materials Project and solid Cu₃NbSe₄ from the Materials Project.", "In that growth, with the Fermi level at the valence-band top, the formation energies, in the order in which the donors would pin it, are −0.02 eV for interstitial Ag (+), 0.53 eV for interstitial Cu (+), 2.77 eV for Se on Ag (3+), 3.05 eV for Se on Cu (3+), 1.09 eV for Se on Cu (+), 1.18 eV for Se on Ag (+), 2.42 eV for Nb on Ag (2+), 2.49 eV for Nb on Cu (2+), 3.83 eV for interstitial Nb (3+), 6.19 eV for interstitial Nb (4+, spin 1/2), 8.53 eV for interstitial Nb (5+), 3.54 eV for the Se vacancy (2+), 3.65 eV for interstitial Nb (2+, spin 1/2), 9.85 eV for Nb on Se (5+), 6.76 eV for Nb on Se (3+, spin 1), 2.45 eV for Nb on Ag (+, spin 1/2), 2.51 eV for Nb on Cu (+, spin 1/2), 2.58 eV for Ag on Se (+), 3.04 eV for the Se vacancy (+, spin 1/2), 6.47 eV for Nb on Se (2+, spin 1/2), 3.38 eV for Cu on Se (+) and 6.78 eV for Nb on Se (+, spin 1). Where a defect costs more at a greater charge, by these energies it never takes that charge with the Fermi level in the gap. Interstitial Ag (+) has 3 Se at 2.67 to 2.73 Å, 2 Cu at 2.78 Å, 1 Ag at 2.80 Å and 1 Nb at 3.16 Å.", "n-type limit: 0.64 eV, counted from the conduction-band bottom into the gap. With the Fermi level there, the Cu vacancy (−) costs nothing. This is in the growth that favours n-type doping most, with chemical potentials, counted from the elements at 0 K, of −0.06 eV for Ag, −0.36 eV for Cu, −2.52 eV for Nb and −0.25 eV for Se, in equilibrium with solid Ag₂Se from the Materials Project, solid NbSe₂ from the Materials Project and solid Cu₃NbSe₄ from the Materials Project.", "In that growth, with the Fermi level at the conduction-band bottom, the formation energies, in the order in which the acceptors would pin it, are −0.64 eV for the Cu vacancy (−), −0.57 eV for the Ag vacancy (−), 1.09 eV for Ag on Nb (3−, spin 1/2), 1.16 eV for Cu on Nb (3−, spin 1/2), 1.67 eV for Ag on Nb (4−), 1.80 eV for Cu on Nb (4−), 1.94 eV for the Nb vacancy (4−, spin 1/2), 2.69 eV for the Nb vacancy (5−), 2.64 eV for Se on Nb (4−, spin 1/2), 3.84 eV for Se on Nb (5−), 2.37 eV for Se on Nb (3−), 1.93 eV for Se on Nb (2−, spin 1/2), 2.22 eV for interstitial Se (2−), 3.32 eV for the Se vacancy (2−), 3.90 eV for Ag on Se (2−, spin 1/2), 1.96 eV for Se on Nb (−), 4.28 eV for Cu on Se (2−, spin 1/2), 2.16 eV for interstitial Se (−, spin 1/2), 2.93 eV for the Se vacancy (−, spin 1/2), 9.03 eV for Nb on Se (3−), 3.26 eV for Ag on Se (−), 7.29 eV for Nb on Se (2−, spin 1/2), 3.89 eV for Cu on Se (−) and 7.03 eV for Nb on Se (−, spin 1). Where a defect costs more at a greater charge, by these energies it never takes that charge with the Fermi level in the gap. Around the Cu vacancy (−), its 4 nearest Se (at first 2.42 Å away) move by under 0.05 Å on average, and its 2 nearest Nb (at first 2.82 Å away) move about 0.05 Å inwards.", "Se on Ag (2+), Se on Cu (2+), Se on Nb (+), Ag on Se (3+), Ag on Se (2+), Cu on Se (3+), Cu on Se (2+), Nb on Se (7+), Nb on Se (4+), Nb on Se (6+), Nb on Ag (4+), Nb on Ag (3+), Nb on Cu (4+) and Nb on Cu (3+) are left out, since each doesn't hold that charge here, and takes electrons from the valence band or from distant atoms. Se on Nb (7−), Se on Nb (6−), Ag on Se (3−), Cu on Se (3−) and Nb on Se (4−) are left out, since each doesn't hold that charge here, and gives electrons to the conduction band or to distant atoms. Whether a defect holds a charge was tested only in PBEsol or r²SCAN, so a state that is left out might be held with the Fermi level between r²SCAN's band edge and HSE06's. The p-type limit lies beyond r²SCAN's own band edge, so such a state could pin the Fermi level sooner. Ag on Cu and Cu on Ag weren't calculated, being neutral at the ions' usual charges. But such an added ion may take another charge, so a limit may be too hopeful. A hole or an electron in a wide orbital that is made of a band's own states is taken to move with that band's edge from r²SCAN to HSE06. The formation energies above include that change, which is 2.51 eV for interstitial Nb (5+), 1.25 eV for interstitial Nb (4+, spin 1/2), 0.84 eV for Nb on Se (5+), 0.21 eV for Ag on Se (2−, spin 1/2) and 0.41 eV for Nb on Se (3−)."]}, "run_times": {"this_property": ["Our DFT code, r²SCAN single point, 2 runs (8 atoms): 7 s (48 k-points) and 19 s (192 k-points) on 4 vCPUs (AMD EPYC).", "Our DFT code, r²SCAN single point with band energies, 2 runs (8 atoms, 48 k-points): 14 s (bands at 20 k-points) and 38 s (bands at 41 k-points) on 4 vCPUs.", "Our DFT code, HSE06 single point with band energies (8 atoms, 5×5×5 k-mesh, bands at 7 k-points): 2.3 min on 16 vCPUs (Intel Xeon).", "Our DFT code, r²SCAN single point with band energies (8 atoms, 5×5×5 k-mesh, bands at 4 k-points): 8 s on 4 vCPUs (AMD EPYC).", "Our DFT code, r²SCAN DFPT Γ-point phonons, permittivity and Born charges with their ground state (8 atoms, 5×5×5 k-mesh, further k-points of its own for the field's response): 36 s on 16 vCPUs (Intel Xeon).", "pydefect, finite-size charge corrections, 163 runs: 2 to 3 s each on 4 vCPUs (AMD EPYC), summing to 6.1 min.", "Its runs, timed or not, include those on the perfect crystal, and any on an element, but not those behind its hull of competing phases."]}}